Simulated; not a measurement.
{"fragment": "B", "formula": "B", "covered_by": "B*, 38 in the cell, or 23.9 a nm²", "face": "Ru(0001)", "about": "Part of a network of reactions for the thermal atomic layer deposition of Ru on itself. The slab was cut from the crystal at rev-vdW-DF2's lattice (a = 2.711, c = 4.276 Å), and is 6.4 Å thick, with its lowest 50% of atoms held. In rev-vdW-DF2's tests of this slab with Cl, CO and an adatom, a finer k-mesh than the energies' moved an energy of adsorption by up to 0.01 eV (0.5%), a wider cell (where the site was the same) by 0.01 eV (0.6%), and more held layers by 0.07 eV (3.3%), where the percentages are of those energies' mean size.", "method": "Plane-wave PAW DFT in our DFT code. rev-vdW-DF2 made the structures and vibrations, from starts that learned potentials proposed, and r²SCAN+rVV10, optB88-vdW and RPBE are single points on those structures. optB88-vdW is close kin to rev-vdW-DF2, so their agreement shows little. RPBE has no dispersion, so it binds large fragments too weakly, to the slab and to each other. A star marks what is adsorbed. Energies are electronic, with no zero-point energy unless they say so. PET-MAD ran with D3 dispersion. The slab is Ru100, with its lowest 50 atoms held, in a cell of 1.59 nm² by 22.5 Å, with a dipole correction. Its k-mesh is 2×2 shifted for structures and 3×3 shifted for energies, which are extrapolated from a Gaussian smearing of 0.2 eV. Each energy had a search for lower electronic states. rev-vdW-DF2's also tested for a magnet, and the other methods have spin only where it found one. In a bond or a structure the slab's atoms are marked (s) and the layer's (l), and z is from the slab's highest atom under the layer alone. Atoms count as bonded within 1.22 times the sum of their covalent radii plus 0.1 Å, and hollows of different stacking aren't told apart. Wavenumbers are with the slab held still, so by the reduced mass the stretch of a bond to one of its atoms is too low, by up to about half where that atom is much the lighter. The layer is held still too, so the stretch of a heavy atom's bond to one of its light atoms can be several times too low. The layer serves as the surface. Its atoms stay near their places in the lowest arrangement found in which all touch the slab, and none of the slab's moves by over about 1.8 Å. Each energy is taken against that layer alone. Whatever the equation names is added to the whole layer. Whether such a layer would form, or last at a process's temperature, isn't tested here.", "the_layer_alone_in_rev-vdW-DF2": {"copies_by_their_bonds": {"B to 2 Ru": 17, "B to 3 Ru": 17, "B to 1 Ru": 4}, "contacts_of_bonding_length_between_copies": {"B–B": 65}}, "known_errors": ["Against 9 binding energies of H, O and small molecules on Ru, Rh and Ir, derived from measurements, the mean absolute error was 0.33 eV (29% of the mean size) in rev-vdW-DF2, 0.49 (43%) in r²SCAN+rVV10, 0.33 (29%) in optB88-vdW and 0.29 (25%) in RPBE. In rev-vdW-DF2, all of them were too strong. RPBE's error is mostly that of NH₃ and two alkanes, which it binds too weakly or not at all. In rev-vdW-DF2, 7 differences between them of over 0.2 eV (0.61 on average) were 25% off, and 100% had the right sign. So rev-vdW-DF2 missed our pass mark (0.2 eV and 25%, with differences under 50% off and 85% right in sign). Trends between faces are barely tested. No measured case had a halogen, a precursor or a large ligand, or was on Mo or a compound.", "No measured case had B, Si, P, a bare cluster or a C–C scission, and the error in an energy of formation grows with each atom.", "That check is of clean faces. Among spectators only two values were checked, water's binding among O on Ru and CO's barrier to burning among O on Rh (with 0.44 of a layer, against the measured 0.5), and the mean absolute error was 0.18 eV (20% of the mean size) in rev-vdW-DF2, 0.33 (37%) in r²SCAN+rVV10, 0.18 (21%) in optB88-vdW and 0.27 (30%) in RPBE. These are too few for a pass.", "A lower arrangement may exist. A fragment that is no step's reactant has seldom had such a start.", "Of 161 random states and tops on covered faces, a search twice as long from another seed found one lower by over 0.1 eV for 29 (18%), by 1.12 eV at most, and only a higher one for 25. It found one for 1 of the 2 that had none.", "In 14 random cases with no spin in the narrower cells, VASP's r²SCAN+rVV10 gave the saddles' heights over their two ends within 0.008 eV of this program's on average (1.0% of their mean size), and 0.04 eV at worst."], "search": "The learned potential PET-MAD relaxed 32 starts. Another learned potential relaxed the lowest again, with more starts. DFT relaxed 4 of the proposed structures.", "reaction": "BH3(g) → B* + 1.5 H2(g)", "its_energy_eV": {"covered": {"rev-vdW-DF2": -1.42, "r²SCAN+rVV10": -1.44, "optB88-vdW": -1.13, "RPBE": -1.1, "range": "0.34 eV, 27% of their mean size (0.31 eV without RPBE)", "signs": "agree"}, "clean": {"rev-vdW-DF2": -1.19, "r²SCAN+rVV10": -1.31, "optB88-vdW": -1.05, "RPBE": -0.88}}, "rise_from_the_clean_face_eV": {"rev-vdW-DF2": -0.23, "r²SCAN+rVV10": -0.13, "optB88-vdW": -0.08, "RPBE": -0.22, "range": "0.15 eV, 91% of their mean size (0.15 eV without RPBE)", "signs": "agree"}, "in_rev-vdW-DF2": {"bonded": "B to 2 B and 3 Ru", "bonded_on_the_clean_face": "B to 3 Ru", "bonds_to_the_slab_Å": {"B1–B(l)": [1.72, 1.74], "B1–Ru(s)": [2.08, 2.1, 2.11]}, "bader_charge_e": -0.04, "work_function_eV": {"the_layer_alone": 5.3, "with_it": 5.25}, "structure_Å": "B1 0.00 0.00 1.07; Ru(s) -1.28 -0.71 -0.46; Ru(s) 1.45 -0.67 -0.30; Ru(s) 0.07 1.70 -0.13; B(l) -1.17 -1.01 1.83; B(l) 0.39 -1.64 1.46"}, "notes": ["Some of the clean face's values are from a cell of another width."], "run_times": ["a search for a fragment's layers with the learned potential PET-MAD (138 atoms): 4,874 s on 16 vCPUs (Intel Xeon).", "anneals by molecular dynamics, and relaxations with a learned potential, and not DFT (138 atoms): 39 s on one shared H100.", "relaxations with a learned potential, and not DFT, 2 runs (138 to 139 atoms): 2 to 10 s each on one shared H100.", "rev-vdW-DF2 relaxation of a slab in our DFT code, 9 runs (138 to 139 atoms): 137 to 598 s each on 16 vCPUs (AMD EPYC, Intel Xeon).", "rev-vdW-DF2 single point on a slab in our DFT code, with a search for lower electronic states, 3 runs (138 to 139 atoms): 100 to 1,503 s each on 16 vCPUs (AMD EPYC, Intel Xeon).", "a search for a fragment's poses with the learned potential PET-MAD (139 atoms): 163 s on 16 vCPUs (AMD EPYC).", "r²SCAN+rVV10 single point on a slab in our DFT code, with a search for lower electronic states, 2 runs (138 to 139 atoms): 360 to 908 s each on 16 vCPUs (AMD EPYC, Intel Xeon).", "optB88-vdW single point on a slab in our DFT code, with a search for lower electronic states, 2 runs (138 to 139 atoms): 114 to 117 s each on 16 vCPUs (AMD EPYC).", "RPBE single point on a slab in our DFT code, with a search for lower electronic states, 2 runs (138 to 139 atoms): 120 to 139 s each on 16 vCPUs (Intel Xeon).", "rev-vdW-DF2 force constants of an adsorbate by finite differences in our DFT code (139 atoms): 199 s on 16 vCPUs (AMD EPYC)."]}